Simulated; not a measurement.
{"formula": "Ba2NiPuO6", "space_group": "Fm-3m", "property": "band gap", "method": {"name": "HSE06, without phonons or spin–orbit coupling", "program": "dft", "known_error": "We have no test on such magnets, and in our tests on four magnetic dioxides of actinides HSE06 missed the measured gap by 0.3 eV on average."}, "notes": ["The least direct gap is taken within one spin.", "HSE06's band edges were sought on its k-mesh, at points where the ground state's bands lie at or near their edges, and where its own levels pointed to a narrower gap. So a place that symmetry doesn't fix is usually taken from those bands, and is only rough.", "Spin–orbit coupling, which is left out, splits a partly filled f shell, and may change this gap markedly.", "Coordinates of k are in the reciprocal axes of the conventional cell.", "The remaining notes are on the crystal's structure and ground state.", "A partly filled 5f shell has several states in r²SCAN, and a calculation can end in one that is up to 0.1 eV per atom above the lowest, with another gap and another ranking of the magnetic orders.", "r²SCAN puts the filled 5f levels of plutonium too high and the empty ones too low, so the real gap may be much wider than r²SCAN's, as it was by 1.5 to 2 eV in our tests of three dioxides.", "r²SCAN+U can choose the wrong magnetic order, or give one to a crystal that really has none."], "caution": "Some of these results are doubtful; see the notes after them.", "values": {"band_gap_eV": 2.5, "gap_type": "indirect", "valence_top_at": "near k = (0.5, 0, 0)", "conduction_bottom_at": "L", "least_direct_gap_eV": 2.54, "least_direct_gap_at": "L", "band_gap_with_spin_orbit_eV": null, "sizes_of_the_largest_moments_within_atomic_spheres_μB": {"Pu": 2.35, "Ni": 1.65, "O": 0.11}}, "structure": {"cell": {"a": 8.291}, "sites": [["Ba", "8c", 0.25, 0.25, 0.25], ["Ni", "4a", 0, 0, 0], ["Pu", "4b", 0.5, 0.5, 0.5], ["O", "24e", 0.2506, 0, 0]], "relaxed_in": "r²SCAN+U (U = 2.4 eV on Ni)", "starting_structure": "a calculated one from the Alexandria database"}, "ground_state": {"method": "r²SCAN+U", "program": "dft", "energy_above_hull_meV_per_atom": 0, "band_gap_eV": 0.67, "band_gap_with_spin_orbit_eV": 0.56, "magnetic_order": "ferromagnetic"}, "notes_on_the_results": {"notes": ["Both edges belong to the majority spin.", "HSE06's state is the lower of two that were found with the d or f orbitals filled differently, by 57 meV per atom.", "HSE06 with spin–orbit coupling isn't set up here for magnets. The change that the coupling makes in r²SCAN+U would leave a gap of 2.39 eV, but what it does to this partly filled shell there needn't hold in HSE06.", "The remaining notes are on the crystal's structure and ground state.", "The ground state's moments on plutonium are the spins alone, without the orbital moments that spin–orbit coupling brings. The real moments on plutonium, and their order, may be quite different, or they may vanish.", "A distortion to a lower symmetry strains the crystal by up to 0.4%, which is averaged out in the structure that is given."]}, "run_times": {"this_property": ["HSE06 single point with band energies, 2 runs (10 atoms, 4×4×4 k-mesh, bands at 1 k-point, spin-polarised): 60 s to 3.8 min each on 16 vCPUs.", "PBEsol+U single point, 2 runs (10 atoms, 16 k-points, spin-polarised): 6 to 7 s each on 4 vCPUs (Intel Xeon).", "PBEsol+U search for the lowest filling of the orbitals (10 atoms, 16 k-points, spin-polarised, light settings): 88 s on 4 vCPUs (Intel Xeon).", "Together these used 84 vCPU-minutes."]}}